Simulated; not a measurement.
{"material": "amorphous Al₆₁Si₂₁La₁₈ oxynitride with 40% N", "nominal_atomic_percent": {"Al": 26.1, "La": 7.7, "N": 22.89, "O": 34.33, "Si": 8.98}, "how_its_cells_were_made": "The learned potential PET-MAD-S 1.6 cooled 6 melts of about 98 atoms (starting temperature 3700 to 4200 K) at 81 to 92 K/ps, with its pressure corrected to DFT's, to 45% of their starting temperature, and then to 300 K in a few ps. VASP, in r²SCAN+rVV10 without spin, then relaxed each glass's atoms and volume at 0 K. Springs kept the hot anions from pairing. So fast a quench leaves more disorder than a real glass has, and the composition may really crystallise or unmix.", "cells": 6, "density": {"method": "The volume that VASP's r²SCAN+rVV10 gave after the learned potential's quench.", "known_error": "It was 4% from the measured density (root mean square) in 45 oxide glasses and dense films.", "g_per_cm3": 3.87}, "thermal_conductivity": {"method": "Calculated by the harmonic theory of Allen and Feldman, in r²SCAN+rVV10 without spin, by our plane-wave PAW DFT code. That relaxed each cell's atoms again at its volume, to 0.003 eV/Å, and found its force constants by perturbation theory, at 500 eV and Γ. They were interpolated to 4×4×4 wavevectors, with the long-ranged forces of the Born charges. A mode's diffusivity sums its couplings to the others by the heat flux, and we gave that sum's delta function a Gaussian's standard deviation of 1.4 to 1.5 meV, which is four spacings of the lower half of the modes. The modes have Bose–Einstein statistics, and the structure is frozen at every temperature. Anharmonicity, the long free paths of sound waves, any electrons' heat and a film's interfaces are left out.", "known_error": "It usually reads low, and it failed its check on films. For about 55 bulk oxide glasses at room temperature, it gave a median 0.8 of the measured value, and 0.65 to 1.1 for eight in ten. About a quarter of those were measured as diffusivities, which we multiplied by our own heat capacities. For 19 oxide and nitride films the median was 0.8 too, but that range was 0.5 to 1.6, and it predicted the changes between one laboratory's films no better than assuming none. In–Zn and In–Ga–Zn oxides read 0.45 to 0.75, and no oxide of Hf or Zr could be checked. Other temperatures are nearly unchecked, and the cold values can be much lower still, as Si₃N₄'s was at 100 K.", "numerical_tests": "In tests on three to fourteen oxide cells each, other k-points, a higher cutoff or HSE06 moved the value at 300 K by under 2%. Twice the atoms moved Al₂O₃'s by 2%, and SiO₂'s by −1 ± 8%. VASP's force constants, with our own sum, agreed within 3% in two cells.", "at_300_k_w_per_m_k": 0.993, "its_standard_error_over_the_cells": 0.03, "by_cell_at_300_k_w_per_m_k": {"1": 1.02, "2": 0.943, "3": 0.969, "4": 0.997, "5": 0.927, "6": 1.1}, "thermal_diffusivity_at_300_k_mm2_per_s": 0.454, "by_temperature_w_per_m_k": {"100 K": 0.396, "150 K": 0.615, "200 K": 0.781, "250 K": 0.903, "300 K": 0.993, "400 K": 1.11, "500 K": 1.18, "600 K": 1.22}}, "minimum_thermal_conductivity": {"method": "Cahill and Pohl's formula, for comparison, with the speeds of sound from Voigt's averages of VASP's r²SCAN+rVV10 elastic constants. For those a learned potential proposed how the ions follow a strain.", "known_error": "For about 75 oxides and nitrides, the value at 300 K was a median 1.0 times the measured one, and 0.7 to 1.6 for eight in ten. Such cells' Young's moduli average about a fifth under the measured ones, so the speeds are probably a tenth low.", "longitudinal_and_transverse_speeds_km_per_s": [6.9, 3.84], "at_300_k_w_per_m_k": 1.2, "at_high_temperature_w_per_m_k": 1.5}, "thermodynamics": {"method": "Our harmonic sums over the same r²SCAN+rVV10 modes of our DFT code, at constant volume.", "known_error": "They weren't checked against measurements. They leave out anharmonicity, expansion, the glass transition and the configurational entropy.", "heat_capacity_j_per_g_k": {"100 K": 0.187, "150 K": 0.306, "200 K": 0.41, "250 K": 0.495, "300 K": 0.564, "400 K": 0.66, "500 K": 0.719, "600 K": 0.757}, "vibrational_entropy_at_300_k_j_per_k_and_mole_of_atoms": 14.8, "zero_point_energy_mev_per_atom": 89.0}, "vibrations": {"method": "Our sums over the same harmonic r²SCAN+rVV10 modes and Allen–Feldman diffusivities of our DFT code, with the cells pooled. A participation ratio is 1 where all atoms share a mode's energy equally.", "known_error": "They weren't checked against measurements. In four cells of various glasses, VASP's wavenumbers agreed within about 5 cm⁻¹ (root mean square). So small a cell describes the lowest band poorly, and overstates a localised mode's participation ratio.", "columns": ["per cent of the modes", "their mean diffusivity in mm²/s", "per cent of the conductivity at 300 K", "their mean participation ratio at Γ", "per cent of the infrared intensity at Γ, by the Born charges of every cell"], "by_wavenumber_per_cm": {"0 to 100": [5.3, 0.613, 10.9, 0.09, 0.9], "100 to 200": [11.7, 0.532, 20.0, 0.33, 3.9], "200 to 300": [14.0, 0.547, 23.0, 0.47, 4.7], "300 to 400": [14.0, 0.515, 19.4, 0.45, 7.6], "400 to 500": [11.4, 0.43, 11.4, 0.43, 8.8], "500 to 600": [10.1, 0.331, 6.5, 0.37, 10.7], "600 to 700": [9.9, 0.256, 4.1, 0.32, 16.5], "700 to 800": [8.6, 0.212, 2.3, 0.23, 19.1], "800 to 900": [7.3, 0.203, 1.5, 0.17, 14.6], "900 to 1000": [5.3, 0.205, 0.8, 0.13, 8.9], "1000 to 1100": [2.0, 0.116, 0.1, 0.05, 3.5], "1100 to 1200": [0.3, 0.024, 0.0, 0.02, 0.7]}}, "dielectric_response": {"method": "Perturbation theory in r²SCAN+rVV10 by our DFT code, on a shifted 2×2×2 mesh, with the ions' part from the harmonic modes at Γ. One soft mode can dominate that part in a cell, so these are medians over every cell.", "known_error": "These weren't themselves checked against measurements. In 356 oxide cells both constants were a median 2% above those of a method in VASP, whose static constant erred by about 25% against measured oxides. That one was 1.6 to 1.8 times too high for five of nine films with much La or Zr, and only 0.4 to 0.6 of the four highest measured constants, those of Nb₂O₅, SrTa₂O₆, LaLuO₃ and a bismuth borate.", "electronic_dielectric_constant": 3.67, "static_dielectric_constant": 12.0, "mean_born_charges_e": {"Al": 2.66, "La": 3.99, "N": -2.43, "O": -2.11, "Si": 3.07}}, "run_times": ["r²SCAN+rVV10 relaxation, perturbation theory with a field and Allen–Feldman sums in our DFT code, 6 runs (96 to 103 atoms): 344 to 458 s each on 16 vCPUs (AMD EPYC)."]}